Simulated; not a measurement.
{"formula": "Hf2FeZn", "space_group": "P4/mmm", "property": "electric field gradients and quadrupole couplings", "method": {"name": "r²SCAN", "program": "our DFT code", "known_error": "In our tests on 74 crystals, none a known magnet or with a U, 83 quadrupole couplings lay typically 10% from the measured ones, but small ones can be far off, and in four salts with nearly degenerate d orbitals Fe's Mössbauer splittings were mostly 1.6 to 3 times too large."}, "notes": ["The gradients are for atoms at rest. Vzz is the tensor's principal value of largest size. A coupling is the size of eQVzz/h, for the isotope's tabulated quadrupole moment Q (Stone, IAEA, INDC(NDS)-0833, 2021).", "Spin–orbit coupling is left out, which can move the gradients at and beside Hf. In our tests it moved some heavy elements' by next to nothing, and Bi's in Bi₂Se₃ by over half.", "The gradients are those of the magnetic state, whose order, uneven filling of the orbitals or slight distortion can give a site a gradient or an asymmetry that the structure's symmetry forbids. Where it makes a site's atoms differ, the largest is given. An NQR line leaves out the hyperfine field of that order, which would split it.", "The remaining notes are on the crystal's structure and ground state.", "r²SCAN puts the magnetic metals Cr, Fe and Co too low in energy beside many of their compounds, so one that has been made can seem unstable, most of all where that element is among its competing phases.", "r²SCAN can give a metal moments that are too large, or that the real one lacks, and can choose the wrong order."], "caution": "Some of these results are doubtful; see the notes after them.", "structure": {"cell": {"a": 3.234, "c": 6.458}, "sites": [["Hf", "2g", 0, 0, 0.2352], ["Fe", "1c", 0.5, 0.5, 0], ["Zn", "1d", 0.5, 0.5, 0.5]], "relaxed_in": "r²SCAN", "starting_structure": "a calculated one from the Alexandria database"}, "values": {"sites": {"Hf": {"Vzz_1e21_V_per_m2": 1.44, "asymmetry": 0.0, "isotope": "177Hf", "quadrupole_coupling_size_MHz": 117, "highest_NQR_line_MHz": 25.1}, "Fe": {"Vzz_1e21_V_per_m2": 0.77, "asymmetry": 0.0}, "Zn": {"Vzz_1e21_V_per_m2": 0.35, "asymmetry": 0.0, "Vzz_axis": "along c", "isotope": "67Zn", "quadrupole_coupling_size_MHz": 1.05, "highest_NQR_line_MHz": 0.314}}}, "ground_state": {"method": "r²SCAN", "program": "our DFT code", "energy_above_hull_meV_per_atom": 27, "magnetic_order": "ferromagnetic"}, "repeats": [{"of": "a calculation of field gradients", "report": ["Electric field gradients at Zn, by VASP in r²SCAN, for the crystal at rest. Vzz is the tensor's principal value of largest size, in 10²¹ V/m², and η its asymmetry. C_Q is the size of eQVzz/h, for ⁶⁷Zn, which has spin 5/2 and Q = +122 mb. Every atom is held where it was in our DFT code's calculation of the field gradients.", "Zn: Vzz = +0.33 along c and η = 0, so ⁶⁷Zn has C_Q = 0.962 MHz and its highest NQR line at 0.289 MHz.", "Vzz at other sites: Hf +1.38, Fe +0.86.", "Spin–orbit coupling is left out, which can move the gradients at and beside Hf.", "In our tests in r²SCAN, gradients of under 10²¹ V/m² differed between the two codes by 0.09 × 10²¹ or more at one site in ten.", "The number of sites follows from the structure, which the repeat holds, so it isn't checked."]}], "notes_on_the_results": {"notes": ["At Hf and Fe, a coarser mesh of k-points may change the gradient by up to a quarter, or by 0.04 × 10²¹ V/m² where it is small."]}, "run_times": {"this_property": ["Our DFT code, r²SCAN single point with electric field gradients, 2 runs (4 atoms, spin-polarised): 35 s (5,776 k-points) and 1.7 min (14,872 k-points) on 16 vCPUs (AMD EPYC)."]}}